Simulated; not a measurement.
{"formula": "La2Ir4AuSb3", "space_group": "P-4m2", "property": "Mössbauer parameters", "of": {"nucleus": "197Au"}, "method": {"name": "r²SCAN", "program": "dft", "known_error": "Those of linear gold(I) were 11 to 38% too small, and those of square-planar gold(III) up to 1.9 mm/s off, most of all where the measured one is near zero."}, "notes": ["Spin–orbit coupling is left out, which can move the gradients at and beside Ir, Au and Sb. In our tests it moved some heavy elements' by next to nothing, and Bi's in Bi₂Se₃ by over half.", "The line was fitted to shifts from −1.47 to +2.45 mm/s, so one outside that range may be further off."], "structure": {"cell": {"a": 4.403, "c": 11.032}, "sites": [["La", "2g", 0, 0.5, 0.2606], ["Ir", "1a", 0, 0, 0], ["Ir", "1b", 0.5, 0.5, 0], ["Ir", "2g", 0, 0.5, 0.6379], ["Au", "1c", 0.5, 0.5, 0.5], ["Sb", "1d", 0, 0, 0.5], ["Sb", "2g", 0, 0.5, 0.8668]], "relaxed_in": "r²SCAN", "starting_structure": "a calculated one from the Alexandria database"}, "values": {"sites": {"Au": {"isomer_shift_mm_per_s": null, "quadrupole_splitting_mm_per_s": 0.25, "Vzz_1e21_V_per_m2": 2.34, "asymmetry": 0, "Vzz_axis": "along c"}}}, "ground_state": {"method": "r²SCAN", "program": "dft", "energy_above_hull_meV_per_atom": 64, "magnetic_order": "none"}, "notes_on_the_results": {"notes": ["The parameters are for atoms at rest. Velocities are for the γ ray of 77.3 keV. The splitting has the sign of eQVzz, for the ground level's tabulated quadrupole moment Q of +547 mb (Stone, IAEA, INDC(NDS)-0833, 2021).", "At Au the isomer shift comes out as +2.53 mm/s.", "By Löwdin's projections in the DFT code, Au's d orbitals hold 9.63 electrons, and dxy + dx²−y² − (dxz + dyz)/2 − dz² is 0.00, with z along the axis of Vzz. These counts move charge from anions to cations, so they compare only between sites with like neighbours, and to about 0.03 electron. A positive imbalance makes Vzz more positive, but uneven p orbitals, which aren't counted, often outweigh it.", "The isomer shift is against a source in Pt, from the density at the nucleus by a straight line that is fitted to the measured shifts of 12 sites. It misses those by nearly a fifth of their range, so the shift isn't given as a value."]}, "run_times": {"this_property": ["r²SCAN single point with electric field gradients (10 atoms, 1,960 k-points): 4.7 min on 4 vCPUs (Intel Xeon).", "r²SCAN single point with electric field gradients on a coarser k-mesh as a check (10 atoms, 800 k-points): 2.0 min on 4 vCPUs (Intel Xeon).", "r²SCAN single point (10 atoms, 384 k-points): 78 s on 4 vCPUs (Intel Xeon).", "Together these used 32 vCPU-minutes."]}}